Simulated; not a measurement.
{"formula": "C16H13Br2ClN2O3", "space_group": "P2_1", "property": "electric field gradients and quadrupole couplings", "method": {"name": "r²SCAN+rVV10", "program": "dft", "known_error": "In our tests on 74 crystals, 83 quadrupole couplings of various elements lay typically 10% from the measured ones, and within 25% four times in five, though small ones can be far off."}, "notes": ["The gradients are for atoms at rest. Vzz is the tensor's principal value of largest size. A coupling is the size of eQVzz/h, for the isotope's tabulated quadrupole moment Q (Stone, IAEA, INDC(NDS)-0833, 2021). A site's number counts its element's sites in the structure's order.", "Our tests had no ²H, and no ¹⁴N in a molecule. Where water or a CH₃, NH₃ or NH₄ group turns, a measured coupling is an average, and can be far smaller.", "The remaining notes are on the crystal's structure and ground state.", "In a crystal of molecules, the gap in r²SCAN+rVV10 was typically 35 to 45% narrower than by G₀W₀ in our tests."], "caution": "Some of these results are doubtful; see the notes after them.", "values": {"sites": {"C1": {"Vzz_1e21_V_per_m2": -1.42, "asymmetry": 0.75}, "C2": {"Vzz_1e21_V_per_m2": 5.12, "asymmetry": 0.11}, "C3": {"Vzz_1e21_V_per_m2": -3.15, "asymmetry": 0.62}, "C4": {"Vzz_1e21_V_per_m2": 1.63, "asymmetry": 0.12}, "C5": {"Vzz_1e21_V_per_m2": 3.53, "asymmetry": 0.97}, "C6": {"Vzz_1e21_V_per_m2": 2.14, "asymmetry": 0.43}, "C7": {"Vzz_1e21_V_per_m2": 2.32, "asymmetry": 0.74}, "C8": {"Vzz_1e21_V_per_m2": 3.79, "asymmetry": 0.06}, "C9": {"Vzz_1e21_V_per_m2": -3.11, "asymmetry": 0.55}, "C10": {"Vzz_1e21_V_per_m2": 3.34, "asymmetry": 0.04}, "C11": {"Vzz_1e21_V_per_m2": 3.34, "asymmetry": 0.05}, "C12": {"Vzz_1e21_V_per_m2": -3.47, "asymmetry": 0.63}, "C13": {"Vzz_1e21_V_per_m2": 2.03, "asymmetry": 0.3}, "C14": {"Vzz_1e21_V_per_m2": 3.03, "asymmetry": 0.62}, "C15": {"Vzz_1e21_V_per_m2": 3.36, "asymmetry": 0.5}, "C16": {"Vzz_1e21_V_per_m2": 2.39, "asymmetry": 0.59}, "H1": {"Vzz_1e21_V_per_m2": 2.74, "asymmetry": 0.04, "isotope": "2H", "quadrupole_coupling_size_MHz": 0.189, "highest_NQR_line_MHz": 0.144}, "H2": {"Vzz_1e21_V_per_m2": 2.74, "asymmetry": 0.1, "isotope": "2H", "quadrupole_coupling_size_MHz": 0.189, "highest_NQR_line_MHz": 0.146}, "H3": {"Vzz_1e21_V_per_m2": 2.7, "asymmetry": 0.04, "isotope": "2H", "quadrupole_coupling_size_MHz": 0.186, "highest_NQR_line_MHz": 0.142}, "H4": {"Vzz_1e21_V_per_m2": 2.75, "asymmetry": 0.1, "isotope": "2H", "quadrupole_coupling_size_MHz": 0.19, "highest_NQR_line_MHz": 0.147}, "H5": {"Vzz_1e21_V_per_m2": 2.84, "asymmetry": 0.04, "isotope": "2H", "quadrupole_coupling_size_MHz": 0.197, "highest_NQR_line_MHz": 0.149}, "H6": {"Vzz_1e21_V_per_m2": 2.8, "asymmetry": 0.08, "isotope": "2H", "quadrupole_coupling_size_MHz": 0.194, "highest_NQR_line_MHz": 0.149}, "H7": {"Vzz_1e21_V_per_m2": 2.72, "asymmetry": 0.1, "isotope": "2H", "quadrupole_coupling_size_MHz": 0.188, "highest_NQR_line_MHz": 0.146}, "H8": {"Vzz_1e21_V_per_m2": 2.74, "asymmetry": 0.06, "isotope": "2H", "quadrupole_coupling_size_MHz": 0.189, "highest_NQR_line_MHz": 0.145}, "H9": {"Vzz_1e21_V_per_m2": 2.6, "asymmetry": 0.04, "isotope": "2H", "quadrupole_coupling_size_MHz": 0.18, "highest_NQR_line_MHz": 0.137}, "H10": {"Vzz_1e21_V_per_m2": 2.92, "asymmetry": 0.03, "isotope": "2H", "quadrupole_coupling_size_MHz": 0.202, "highest_NQR_line_MHz": 0.153}, "H11": {"Vzz_1e21_V_per_m2": 3.46, "asymmetry": 0.16, "isotope": "2H", "quadrupole_coupling_size_MHz": 0.239, "highest_NQR_line_MHz": 0.189}, "H12": {"Vzz_1e21_V_per_m2": 2.89, "asymmetry": 0.08, "isotope": "2H", "quadrupole_coupling_size_MHz": 0.199, "highest_NQR_line_MHz": 0.153}, "H13": {"Vzz_1e21_V_per_m2": 2.75, "asymmetry": 0.08, "isotope": "2H", "quadrupole_coupling_size_MHz": 0.19, "highest_NQR_line_MHz": 0.146}, "O1": {"Vzz_1e21_V_per_m2": 15.5, "asymmetry": 0.37, "isotope": "17O", "quadrupole_coupling_size_MHz": 9.6, "highest_NQR_line_MHz": 2.81}, "O2": {"Vzz_1e21_V_per_m2": -14.6, "asymmetry": 0.01, "isotope": "17O", "quadrupole_coupling_size_MHz": 9.03, "highest_NQR_line_MHz": 2.71}, "O3": {"Vzz_1e21_V_per_m2": -14.8, "asymmetry": 0.2, "isotope": "17O", "quadrupole_coupling_size_MHz": 9.16, "highest_NQR_line_MHz": 2.73}, "N1": {"Vzz_1e21_V_per_m2": -8.01, "asymmetry": 0.34, "isotope": "14N", "quadrupole_coupling_size_MHz": 3.96, "highest_NQR_line_MHz": 3.31}, "N2": {"Vzz_1e21_V_per_m2": -9.6, "asymmetry": 0.31, "isotope": "14N", "quadrupole_coupling_size_MHz": 4.74, "highest_NQR_line_MHz": 3.93}, "Br1": {"Vzz_1e21_V_per_m2": 76.2, "asymmetry": 0.14, "isotope": "79Br", "quadrupole_coupling_size_MHz": 569, "highest_NQR_line_MHz": 285}, "Br2": {"Vzz_1e21_V_per_m2": 76.8, "asymmetry": 0.11, "isotope": "79Br", "quadrupole_coupling_size_MHz": 573, "highest_NQR_line_MHz": 287}, "Cl": {"Vzz_1e21_V_per_m2": 35.3, "asymmetry": 0.1, "Vzz_axis": "towards a neighbouring C", "isotope": "35Cl", "quadrupole_coupling_size_MHz": 69.8, "highest_NQR_line_MHz": 35.0}}}, "structure": {"cell": {"a": 8.077, "b": 13.69, "c": 8.388, "beta": 116.02}, "sites": [["C", "2a", 0.0278, 0, 0.2651], ["C", "2a", 0.0419, 0.8007, 0.6067], ["C", "2a", 0.0472, 0.5638, 0.043], ["C", "2a", 0.0939, 0.5524, 0.9019], ["C", "2a", 0.1089, 0.1497, 0.4678], ["C", "2a", 0.1537, 0.6155, 0.1965], ["C", "2a", 0.1829, 0.0638, 0.4052], ["C", "2a", 0.1958, 0.3055, 0.0727], ["C", "2a", 0.2616, 0.5947, 0.927], ["C", "2a", 0.2652, 0.3059, 0.9478], ["C", "2a", 0.2898, 0.357, 0.2291], ["C", "2a", 0.3163, 0.6567, 0.2108], ["C", "2a", 0.3747, 0.6454, 0.0792], ["C", "2a", 0.4267, 0.3576, 0.9852], ["C", "2a", 0.4486, 0.9611, 0.5752], ["C", "2a", 0.4503, 0.4059, 0.2548], ["H", "2a", 0.0548, 0.4698, 0.6732], ["H", "2a", 0.066, 0.3418, 0.5], ["H", "2a", 0.0986, 0.9398, 0.2354], ["H", "2a", 0.1068, 0.8449, 0.7258], ["H", "2a", 0.0708, 0.2659, 0.0488], ["H", "2a", 0.1102, 0.6235, 0.3007], ["H", "2a", 0.1437, 0.775, 0.564], ["H", "2a", 0.1967, 0.2663, 0.824], ["H", "2a", 0.2709, 0.0907, 0.3461], ["H", "2a", 0.2431, 0.361, 0.3316], ["H", "2a", 0.2639, 0.0066, 0.6644], ["H", "2a", 0.5051, 0.6747, 0.0948], ["H", "2a", 0.4836, 0.3601, 0.8894], ["O", "2a", 0.0396, 0.2189, 0.345], ["O", "2a", 0.112, 0.1544, 0.6133], ["O", "2a", 0.5052, 0.9643, 0.4612], ["N", "2a", 0.2928, 0.0056, 0.5584], ["N", "2a", 0.4808, 0.9065, 0.864], ["Br", "2a", 0.1732, 0.0072, 0.9699], ["Br", "2a", 0.3455, 0.5822, 0.7492], ["Cl", "2a", 0.4493, 0.7252, 0.3975]], "relaxed_in": "r²SCAN+rVV10", "starting_structure": "a measured one from the Crystallography Open Database"}, "ground_state": {"method": "r²SCAN+rVV10", "program": "dft", "energy_above_hull_meV_per_atom": 295, "magnetic_order": "none"}, "notes_on_the_results": {"notes": ["Among the atoms of Cl, Vzz lies along 2 different directions.", "By Löwdin's projections, Cl's p orbital along the axis of Vzz holds 1.27 electrons, and the two across it 1.94 each on average. These counts move charge from anions to cations, so they compare only between sites with like neighbours, and to about 0.03 electron. In our tests such counts followed large changes of a gradient, but not always those of about 10%.", "Where the asymmetry is near 1, Vzz's sign and axis say little."]}, "run_times": {"this_property": ["r²SCAN+rVV10 single point with electric field gradients (74 atoms, 48 k-points): 61 s on 16 vCPUs (Intel Xeon).", "r²SCAN+rVV10 single point (74 atoms, 48 k-points): 80 s on 16 vCPUs (Intel Xeon).", "Together these used 38 vCPU-minutes."]}}